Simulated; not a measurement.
{"formula": "Dy(IO3)3", "space_group": "P2_1/c", "property": "point defect", "of": {"defect": "O vacancy", "site": ["O", "4e", 0.2217, 0.2119, 0.8234]}, "method": {"name": "r²SCAN supercell at one k-point, searched from several starting structures in PBEsol, corrected for its size, and set against HSE06's band edges", "program": "VASP 6.6.1, with our DFT code for the band edges and the permittivity, and pydefect 0.10.1 for the correction", "known_error": "Seven anion vacancies' levels were 0.6 eV from measured ones on average; formation energies were 0.5 eV off for Schottky and Frenkel pairs, nearly all in halides, and a like calculation of neutral oxygen vacancies was 0.8 eV off."}, "notes": ["Charges from +2 to 0 were calculated, in a supercell of 104 atoms whose images lie 11.1 Å apart. There, at one mean-value k-point, away from Γ, VASP relaxed seven defect structures with PBEsol, and then, with r²SCAN, the best at each charge that the defect held. A relaxation stops, often at its first step in the second functional, once it is predicted to gain under 4 meV more in the first or 8 meV in the second, and that gain is counted. One that runs out of steps may have up to 50 meV left. The size correction (after Kumagai and Oba) uses a static permittivity of 8.3 to 9.8 by axis. Of three sites it is on the one that is lowest at a charge of +2, by 0.05 and 0.19 eV in PBEsol. Its other charges were started only there, and on another site its levels may differ. Of the nine sites that O has, only three were calculated.", "The remaining notes are on the crystal's structure and ground state.", "Dy is calculated as trivalent, with its 4f electrons held in the core, so their moment and levels are left out. Its PAW file is pslibrary's, regenerated with an added f projector that was set by agreement with VASP.", "The gap in r²SCAN is usually too narrow, but the 4f levels that are left out, above all Pr's and Tb's, can really lie inside a wide gap, and make the real one narrower still.", "The ground state's values with spin–orbit coupling are our DFT code's without it, plus the changes that VASP finds in r²SCAN, since our DFT code can't add it with our PAW files that hold 4f electrons in the core."], "caution": "Some of these results are doubtful; see the notes after them.", "values": {"host_band_gap_eV": 4.9, "stable_charges": [2, 1, 0], "further_charges_may_be_stable": true, "transition_levels": [{"charges": "+2/+1", "above_valence_band_eV": 1.65, "below_conduction_band_eV": 3.25}, {"charges": "+1/0", "above_valence_band_eV": 2.07, "below_conduction_band_eV": 2.83}], "formation_energy_with_fermi_level_at_valence_band_top_eV": {"+2": -2.01, "+1": -0.36, "0": 1.71}, "formation_energy_with_fermi_level_in_mid_gap_eV": 1.71, "growth_for_these_energies": {"chemical_potentials_from_elements_at_0_K_eV": {"O": -0.06}, "in_equilibrium_with": ["I₂ gas at 1000 K and 1 bar", "solid DyO(IO₃) (structure by analogy)"]}, "unpaired_electrons": {"+2": 0, "+1": 1, "0": 0}, "capture_of_a_carrier": {"charge_before": 1, "captures": "electron", "zero_phonon_line_eV": 2.83, "relaxation_energy_eV": 1.02, "mean_phonon_energy_meV": 52, "huang_rhys_factor": null, "classical_barrier_to_nonradiative_capture_eV": 0.8, "emission_peak_if_radiative_eV": 1.81, "emission_width_at_300_K_eV": 0.62}}, "structure": {"cell": {"a": 7.072, "b": 8.544, "c": 13.354, "beta": 99.3}, "sites": [["Dy", "4e", 0.17, 0.2426, 0.1452], ["I", "4e", 0.1641, 0.704, 0.1107], ["I", "4e", 0.2683, 0.025, 0.8894], ["I", "4e", 0.3298, 0.5448, 0.8558], ["O", "4e", 0.0206, 0.5268, 0.3893], ["O", "4e", 0.0313, 0.167, 0.4915], ["O", "4e", 0.1503, 0.6971, 0.8233], ["O", "4e", 0.1489, 0.5236, 0.1807], ["O", "4e", 0.2217, 0.2119, 0.8234], ["O", "4e", 0.3221, 0.0847, 0.0201], ["O", "4e", 0.3369, 0.0307, 0.2296], ["O", "4e", 0.3664, 0.6633, 0.0474], ["O", "4e", 0.4675, 0.1716, 0.6399]], "relaxed_in": "r²SCAN", "starting_structure": "a calculated one from the Materials Project"}, "ground_state": {"method": "r²SCAN", "program": "our DFT code", "energy_above_hull_meV_per_atom": 0, "magnetic_order_without_4f_moments": "none"}, "notes_on_the_results": {"notes": ["Aligned by the mean electrostatic potential, HSE06's valence-band top lies 0.59 eV below r²SCAN's, and its conduction-band bottom 0.37 eV above r²SCAN's, whose gap is 3.94 eV with the supercell's settings. These values leave out spin–orbit coupling, which narrows the ground state's gap by 0.05 eV. The 4f electrons of Dy are held in the core, so any band edge, level or trapping that they would bring is left out. Unless it is said below, a deep level stays put while those edges move, so its depth changes by that edge's shift.", "At a charge of +2, one I atom nearby moves 1.0 Å away from the site, and then has 3 O at 1.78 to 1.94 Å. At a charge of +1, with one unpaired electron and 89% of the atoms' spin on one I and two O, one O atom nearby moves 1.0 Å, to lie between two empty sites, and then has 1 I at 1.81 Å and 1 Dy at 2.27 Å, while one other O atom moves 0.6 Å. At a charge of 0, its nearest I (at first 1.83 Å away) moves about 0.3 Å outwards.", "By these energies the crystal can't form from I₂ and O₂ at 1000 K and 1 bar (−1.06 eV for I and −1.10 eV for O), so the growth that needs the least of those gases is taken, whether or not it is the best. The competing phases have Dy only as trivalent, so a real phase with another valence could raise the defect's least cost.", "At a charge of +1 the defect can capture an electron from the conduction-band bottom, which frees 2.83 eV. The atoms then move, by 6.7 amu^½ Å in mass-weighted distance, and give 1.02 eV to phonons, so the emission peaks at 1.81 eV. Of that relaxation, 0.24 eV is the correction for the cell's size, mostly for the ions' polarisation beyond it. The motion and its forces are only those within the cell. By the forces that set off that motion, the phonons' mean energy is 52 meV, and so the Huang–Rhys factor is 20. That makes the band 0.54 eV wide at half its height in the cold, and 0.62 eV at 300 K. The two states' parabolas cross 0.80 eV up, which is the classical barrier to capture without light. Any error in HSE06's gap passes into these energies. Stiff modes rule the phonons' mean energy, and far softer ones the atoms' motion, so that Huang–Rhys factor can't be trusted. The electron is taken from its band's edge, though by this method it first traps itself in this crystal, by 1.29 eV, which would lower the zero-phonon line by as much. In our tests in GaN, this method's emission peaks were 0.15 to 0.9 eV too low.", "No run was made at a negative charge, since the search stops where PBEsol shows no level of the defect's own for more electrons, so such a state isn't ruled out.", "With the Fermi level less than 1.00 eV above the valence-band top its energy is below zero, so it would form until it had pushed the Fermi level back.", "Only the nearest neighbours are listed, so longer bonds may be left out. HSE06 often makes so wide a gap too narrow, by a few tenths of an eV or, in the widest, by over 2 eV, so levels may lie further from one edge or both than is given, and one just inside the true gap may be missed. The edges' error also passes into the formation energies of charged states, and of those with a shallow or localised carrier.", "Another form of this crystal is 5 meV per atom lower, so this one may be unstable to a distortion that this supercell can't hold."]}, "run_times": {"this_property": ["Our DFT code, r²SCAN single point (52 atoms, 18 k-points): 11 s on 16 vCPUs (AMD EPYC).", "Our DFT code, HSE06 single point with band energies (52 atoms, 12 k-points, bands at 3 k-points): 6.0 min on 32 vCPUs (AMD EPYC).", "Our DFT code, r²SCAN single point with band energies (52 atoms, 24 k-points, bands at 4 k-points): 29 s on 16 vCPUs (AMD EPYC).", "Our DFT code, r²SCAN DFPT Γ-point phonons, permittivity and Born charges with their ground state (52 atoms, 18 k-points, 32-point k-mesh for the field's response in a reduced basis): 1.8 h on 16 vCPUs (AMD EPYC).", "pydefect, finite-size charge corrections, 9 runs: 2 to 3 s each on 4 vCPUs (AMD EPYC), summing to 23 s.", "Its runs, timed or not, include those on the perfect crystal, and any on an element, but not those behind its hull of competing phases."]}}